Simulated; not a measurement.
{"film": "amorphous In–Ga–Zn oxide (In:Ga:Zn = 2:1:1)", "defect": "one added H", "method": "Plane-wave PAW DFT in VASP 6.6.1, with the potentials In_d, Ga_d_GW, Zn, O and H, at 450 eV, in a periodic amorphous cell of about 72 metal atoms, made self-consistent at the one k-point (¼, ¼, ¼). Each run begins with a rough one in PBEsol, which in a charged cell gives a BRMIX warning, as it starts from neutral atoms. Every run is a single point at a structure that r²SCAN relaxed in our DFT code, in a cell that a learned potential had quenched. A defect's structure is a minimum from a search about one site. It needn't be the lowest there, nor its charge the stable one. The cell has one defect for about 100 O, and a uniform background cancels any charge. Its O are matched to the perfect film's by the least movement, which also names any vacant site, and a distance from the defect is from the nearest of that site and its H. r²SCAN and LAK are meta-GGAs, and HSE06 is a screened hybrid. A quadrupole coupling, as NMR sees it, is C_Q = eQV_zz/h, where V_zz is the largest principal value in size of the electric field gradient at the nucleus, with the atoms at rest and no spin. η is that tensor's asymmetry, from 0 to 1, and near 1 the sign of C_Q means little. Q is 2.85783 for ²H, −25.58 for ¹⁷O, 772 for ¹¹⁵In, 107 for ⁷¹Ga and 122 for ⁶⁷Zn, in mb (Pyykkö, Mol. Phys. 116, 1328, 2018), the last good to 8%. The cores are frozen, so their polarisation is left out. The atoms described are any H, any hydroxyl's O, the nearest metal to any H on metal and, where electrons are trapped, the nearby metal or pair of metals whose spheres gain most s electrons in r²SCAN. Beside an H, those must also match the metals that hold the electrons in our DFT code. If that leaves no O or no metal, the most changed one is added, which is that within 4 Å whose 1s level the defect moves most, up or down. In, Ga and Zn count as bonded to O within 2.65, 2.35 and 2.5 Å, and to H within 2.45, 2.2 and 2.25, and H to O within 1.3.", "film's_making": "The film is modelled by 8 cubic, periodic and stoichiometric cells of 171 atoms, with no surface and no hydrogen of their own. A learned potential cooled each from a melt, at 10 K/ps from 1,900 to 700 K, at no pressure. r²SCAN relaxed the cells to zero pressure, though a cube keeps a shear stress of about 1 GPa, and aged them: it put a vacancy (neutral, and +2) or a proton at each O, or a hydride beside each metal atom, relaxed, undid that and relaxed again, and kept any form that was over 0.04 eV lower with no O–O or metal–metal bond. A wider search can still find lower ones. A sputtered or ALD film isn't made so, and its structure may differ.", "known_errors": "Against PySCF's r²SCAN with all electrons in 11 small molecules, the gradients at In, Ga and Zn were on average 10 to 12% too small with the usual potentials, and 2 to 4% with semicore ones, which free the next s and p shells. With either they were about 4% too small at O, and 3% too large at H. In four cells of amorphous InGaZnO₄, semicore potentials raised In's by 10%, Ga's by 9% and Zn's by 4%. No value here is corrected for that. In five defects' cells with the usual potentials, a cutoff of 600 eV or four k-points moved an element's in r²SCAN by under 1% on average. No larger cell was tried, and no second code has repeated a film.", "lab_check": "Against seven measured couplings of Zn, Ga and O in crystalline oxides and hydroxides, r²SCAN's median miss was 20%, which misses our bar of 15%, LAK's 20% and HSE06's 18%. r²SCAN's were 20 to 26% too small at three Ga, 43% at the one Zn, and up to 17% too large at three O. With semicore potentials, which we tried afterwards, its median miss was 18%. We found none at In or H, or in a film.", "series": "Quadrupole couplings: added H atoms in amorphous In–Ga–Zn oxide (In:Ga:Zn = 2:1:1)", "cell": {"name": "cell 6, site 140", "atoms_with_no_defect": "In36 Ga18 Zn18 O99", "side_Å": 13.0, "film's_density_g/cm³": 6.1}, "charge": "−1", "hydrogen_is": "a hydroxyl", "atoms_within_4_Å_of_the_defect_or_described_below,_by_their_numbers_in_this_cell,_xyz_in_Å": "H 171: 0.00 0.00 0.00; O 111: -0.01 -0.02 0.97; O 170: 1.00 -0.46 -1.74; O 162: -2.02 -0.48 -0.91; Zn 69: -2.08 -0.05 1.13; Zn 64: 1.97 0.50 1.26; Ga 40: 1.21 -2.20 -1.19; O 110: 1.78 2.13 0.23; O 140: 0.22 -2.78 0.20; In 13: -0.96 -0.14 -2.78; Ga 39: 1.21 2.22 -1.60; Zn 60: -1.80 -2.42 -0.12; O 156: -0.44 1.80 -2.39; In 35: -0.58 1.77 2.55; O 160: 2.79 -1.19 1.18; In 9: 1.28 -2.39 1.99; O 109: 1.33 0.97 3.08; O 166: -2.63 -1.83 1.58; O 101: -0.29 -1.91 3.27; Ga 37: -3.58 0.47 -1.39; In 12: 2.97 -0.23 -2.64", "about_this_form": ["In r²SCAN this form's highest filled level lies over the conduction edge or within 0.3 eV of it, so in a larger cell the band may take its electrons.", "Its H is bonded as at charge +1, and metals nearby trap the two further electrons. Except in Ga-rich films with no In, such forms nearly always lie over their site's form at +1 in HSE06, even with the Fermi level at the conduction edge."], "nuclei": [{"nucleus": "²H of atom 171", "is": "a hydroxyl's H", "neighbours_(and_how_many_O_each_metal_has)": "nearest O at 0.971 and 2.05 Å; its O has Zn at 2.07 Å (4 O), Zn at 2.07 Å (4 O), In at 2.45 Å (4 O)", "C_Q_MHz": {"r²SCAN": 0.28, "LAK": 0.279, "HSE06": 0.282}, "η": {"r²SCAN": 0.04, "LAK": 0.04, "HSE06": 0.04}}, {"nucleus": "¹⁷O of atom 111", "is": "a hydroxyl's O", "neighbours_(and_how_many_O_each_metal_has)": "Zn at 2.07 Å (4 O), Zn at 2.07 Å (4 O), In at 2.45 Å (4 O); H at 0.971 Å", "from_the_defect_Å": 0.97, "in_the_perfect_film": "Zn at 1.86 Å (4 O), In at 2.02 Å (5 O), In at 2.12 Å (6 O)", "moved_from_there_Å": 2.1, "in_the_perfect_film_in_r²SCAN": {"C_Q_MHz": 3.1, "η": 0.29}, "C_Q_MHz": {"r²SCAN": -5.97, "LAK": -6.35, "HSE06": -6.09}, "η": {"r²SCAN": 0.85, "LAK": 0.73, "HSE06": 0.84}}, {"nucleus": "¹¹⁵In of atom 35", "is": "a metal with a share of the trapped electrons", "neighbours": "O at 2.12, 2.14, 2.16 and 2.45 Å; nearest metal Zn at 2.75 Å", "from_the_defect_Å": 3.15, "in_the_perfect_film": "O at 2.02, 2.11, 2.11, 2.13 and 2.23 Å; nearest metal Ga at 3.00 Å", "moved_from_there_Å": 0.57, "s_electrons_gained_in_r²SCAN": 0.11, "in_the_perfect_film_in_r²SCAN": {"C_Q_MHz": 272, "η": 0.65}, "C_Q_MHz": {"r²SCAN": 264, "LAK": -275, "HSE06": -282}, "η": {"r²SCAN": 0.96, "LAK": 0.96, "HSE06": 0.99}}], "other_atoms_within_4_Å": {"columns": "the atom (and its neighbours), its distance from the defect in Å, C_Q in MHz in the perfect film in r²SCAN, the same here in r²SCAN, LAK and HSE06, and η here in r²SCAN", "rows": ["O 170 (In2Ga) 2.05 3.79 3.71 3.52 3.88 0.20", "O 162 (InGaZn2) 2.26 4.40 4.03 3.86 4.21 0.56", "Zn 69 (4 O) 2.37 -36.8 18.8 18.9 19.1 0.31", "Zn 64 (4 O, was 3 O) 2.40 53.2 26.0 26.4 26.2 0.92", "Ga 40 (4 O) 2.78 24.3 23.4 23.5 24.4 0.81", "O 110 (Ga2Zn) 2.79 4.87 4.76 4.45 4.93 0.67", "O 140 (InGaZn) 2.80 5.22 5.25 4.96 5.41 0.33", "In 13 (5 O) 2.94 -339 -351 -348 -371 0.33", "Ga 39 (4 O) 2.99 21.3 22.1 22.1 22.8 0.86", "Zn 60 (4 O, was 5 O) 3.02 -18.2 -19.2 -19.5 -19.8 0.11", "O 156 (In2Ga) 3.02 5.37 5.42 4.96 5.74 0.23", "O 160 (In2Zn) 3.25 5.07 4.93 4.59 5.15 0.35", "In 9 (5 O) 3.36 182 150 148 156 0.35", "O 109 (In3Zn) 3.49 0.88 -0.80 -0.73 -0.91 0.55", "O 166 (GaZn2) 3.57 3.98 3.95 3.72 4.08 0.83", "O 101 (In2Ga) 3.79 4.75 5.25 4.90 5.49 0.38", "Ga 37 (5 O) 3.87 21.4 22.0 22.4 22.8 0.29", "In 12 (6 O) 3.98 256 237 236 250 0.30"]}, "run_times": ["r²SCAN ground state, with core levels and field gradients, in VASP, 2 runs (171 to 172 atoms): 591 to 719 s each on 16 vCPUs (AMD EPYC).", "LAK ground state, with core levels and field gradients, in VASP (172 atoms): 729 s on 16 vCPUs (AMD EPYC).", "HSE06 ground state, with core levels and field gradients, in VASP (172 atoms): 3,390 s on 16 vCPUs (Intel Xeon)."]}